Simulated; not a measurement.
{"formula": "BaNi9As5", "space_group": "P6_3/mmc", "property": "Bader charges", "method": {"name": "r²SCAN, with Bader's analysis of the density", "program": "our DFT code", "known_error": "In our tests on over 100 crystals, our DFT code's and VASP's mean charges of an element differed by 0.01 e in the median, and by about 0.3 e at most, in perchlorates, where our DFT code's match a calculation with all the electrons."}, "notes": ["Sites are numbered by element in the order of the structure's list, and are given only where an element's atoms differ by 0.05 e or more.", "A Bader charge is not an oxidation state: in a salt it's usually smaller, and in an alloy it also counts how the atoms share the space.", "Our own script averages the atoms' charges, and gives any maximum of the density on a bond between two like atoms of a non-metal or metalloid to those atoms.", "Electrons between the atoms, as in an electride, count as an atom's unless the density has a maximum there."], "values": {"mean_charges_e": {"Ba": 1.35, "Ni": 0.03, "As": -0.32}, "charges_of_unlike_sites_e": {"As1": -0.37, "As2": -0.29}, "mean_basin_volumes_Å3": {"Ba": 25.0, "Ni": 12.0, "As": 17.1}}, "structure": {"cell": {"a": 6.7, "c": 11.204}, "sites": [["Ba", "2a", 0, 0, 0], ["Ni", "6h", 0.2089, 0.4178, 0.25], ["Ni", "12k", 0.4645, 0.929, 0.6069], ["As", "4f", "1/3", "2/3", 0.0603], ["As", "6h", 0.8272, 0.6544, 0.25]], "relaxed_in": "r²SCAN", "starting_structure": "a calculated one from the Materials Project"}, "ground_state": {"method": "r²SCAN", "program": "our DFT code", "energy_above_hull_meV_per_atom": 0, "magnetic_order": "none"}, "run_times": {"this_property": ["Our DFT code, r²SCAN single point with Bader charges (30 atoms, 320 k-points): 53 s on 16 vCPUs (AMD EPYC)."]}}